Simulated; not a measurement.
{"formula": "Pb4O2SCl2", "space_group": "C2/m", "property": "effective masses", "method": {"name": "r²SCAN+rVV10 without spin–orbit coupling or phonons, as the bare bands' conductivity masses, averaged over each edge's carriers at 300 K", "program": "The DFT code and BoltzTraP2 26.3.1", "known_error": "Without spin–orbit coupling, masses in compounds of Tl, Pb, Bi, Po or At can be far off, and in our tests on two lead chalcogenides were about four times the measured ones or more."}, "notes": ["The layers lie in the ab plane.", "A carrier's mass is the harmonic mean over directions.", "The distance to the next band is the least at one k-point, among the states within 0.1 eV of the edge.", "Spin–orbit coupling on its heavy atoms can change the masses markedly.", "Coordinates of k are in the reciprocal axes of the conventional cell.", "The remaining notes are on the crystal's structure and ground state.", "Without spin–orbit coupling, the gap in r²SCAN+rVV10 of a compound of Pb, Bi or Po can be far wider than the real one, as it is in PbTe and Bi₂Te₃.", "With spin–orbit coupling a gap in r²SCAN+rVV10 is usually too narrow, so it needn't be nearer the real one than the gap without."], "caution": "Some of these results are doubtful; see the notes after them.", "structure": {"cell": {"a": 15.657, "b": 3.953, "c": 7.383, "beta": 109.19}, "sites": [["Pb", "4i", 0.213, 0, 0.1721], ["Pb", "4i", 0.4628, 0, 0.2383], ["O", "4i", 0.3226, 0, 0.0239], ["S", "2a", 0, 0, 0], ["Cl", "4i", 0.1309, 0, 0.5739]], "relaxed_in": "r²SCAN+rVV10", "starting_structure": "a calculated one from the Alexandria database"}, "values": {"electron_mass_mₑ": 0.29, "electron_masses_by_direction_mₑ": {"along b": 0.23, "at 19° from c": 0.24, "at 19° from the normal to the bc plane": 0.56}, "electron_mass_within_layers_mₑ": 0.29, "electron_density_of_states_mass_mₑ": 0.31, "effective_density_of_conduction_states_at_300_K_per_cm3": 4.2e+18, "conduction_bottom_at": "Γ", "distance_to_the_next_conduction_band_eV": 1.08, "hole_mass_mₑ": 0.8, "hole_masses_by_direction_mₑ": {"at 5° from c": 0.54, "along b": 0.58, "at 5° from the normal to the bc plane": 6.2}, "hole_mass_within_layers_mₑ": 0.92, "hole_density_of_states_mass_mₑ": 1.2, "effective_density_of_valence_states_at_300_K_per_cm3": 3.4e+19, "valence_top_at": "zone-boundary point k = (1, 0, 0)", "distance_to_the_next_valence_band_eV": 0.79}, "ground_state": {"method": "r²SCAN+rVV10", "program": "dft", "energy_above_hull_meV_per_atom": 7, "magnetic_order": "none"}, "notes_on_the_results": {"notes": ["With spin–orbit coupling the conduction bottom is at the zone-boundary point k = (0.5, 0.5, −0.5), so the electrons' masses may differ from these."]}, "run_times": {"this_property": ["r²SCAN+rVV10 single point with band energies, 5 runs (9 atoms, 48 k-points): from 8 s (bands at 291 k-points) to 16 s (bands at 320 k-points) on 16 vCPUs (Intel Xeon), summing to 51 s.", "BoltzTraP2, band interpolation and Boltzmann transport (9 atoms, 2 bands, 606 irreducible k-points): 4 s on 4 vCPUs (AMD EPYC).", "Together these used 14 vCPU-minutes."]}}